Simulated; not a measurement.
{"formula": "Cs3MnH5", "space_group": "I4/mcm", "property": "magnetic ground state among collinear orders", "method": {"name": "r²SCAN", "program": "dft", "known_error": "On insulators without a U in our tests, it told rightly whether a magnet has a net moment or is an antiferromagnet in 124 of 135, missed measured ordered moments by 0.4 μB on average, and gave an order to 9 of 22 that really have none. Its competing phases and elements may have used one too. Put on one zero, their energies agreed within 0.13 meV per atom in nine of ten, but about one magnetic run in fifty ended in another state."}, "notes": ["The moments are spins alone, and a site's is that within a sphere whose radius is about 0.4 of its atom's shortest bond."], "caution": "Some of these results are doubtful; see the notes after them.", "values": {"magnetic_order": "antiferromagnetic", "kind_of_order_is_decided_in_this_method": true, "net_moment_μB_per_formula_unit": 0.0, "site_moments_μB": {"Mn": [3.44, -3.44]}, "list_of_orders": [{"order": "the ground state's order (spins opposed in all of the Mn–Mn pairs at 5.89 Å and none at 6.28 Å)", "energy_meV_per_magnetic_atom": -6.7}, {"order": "spins opposed in half of the Mn–Mn pairs at 5.89 Å and all at 6.28 Å", "energy_meV_per_magnetic_atom": -6.3}, {"order": "spins opposed in all of the Mn–Mn pairs at 5.89 Å and all at 6.28 Å", "energy_meV_per_magnetic_atom": -5.3}, {"order": "spins opposed in half of the Mn–Mn pairs at 5.89 Å and none at 6.28 Å", "energy_meV_per_magnetic_atom": -5.3}, {"order": "parallel spins", "energy_meV_per_magnetic_atom": 0}]}, "structure": {"cell": {"a": 8.33, "c": 12.57}, "sites": [["Cs", "4a", 0, 0, 0.25], ["Cs", "8h", 0.1806, 0.6806, 0], ["Mn", "4b", 0, 0.5, 0.25], ["H", "4c", 0, 0, 0], ["H", "16l", 0.1202, 0.6202, 0.3346]], "relaxed_in": "r²SCAN", "starting_structure": "a calculated one from the Materials Project"}, "ground_state": {"method": "r²SCAN", "program": "dft", "energy_above_hull_meV_per_atom": 0}, "notes_on_the_results": {"notes": ["By their coarse meshes of k-points, the list's energies can be several meV off.", "Spins are opposed in all of the Mn–Mn pairs at 5.89 Å and in none at 6.28 Å. The spins form alternating (100) layers, 4.2 Å apart.", "This is the lowest state found from seven collinear starts. The list's distances and energies, per Mn, are from rougher runs with fewer k-points, on the structure relaxed from parallel spins. With the full k-points, and relaxed only where that promised a gain, this state lies 6.7 meV per Mn below parallel spins. Relaxing this order promised next to no gain, so its structure is the one to which the parallel start relaxed. The list leaves out further states, from −4.8 up.", "Without a U, the gap in r²SCAN of a compound with moments on an open d shell can be several times too narrow."]}}